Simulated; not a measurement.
{"formula": "Pr2NCl3", "space_group": "Ibam", "property": "Seebeck coefficient against doping and temperature", "of": {"carriers": "electrons"}, "method": {"name": "Boltzmann equation at a constant relaxation time, on r²SCAN's bands with spin–orbit coupling", "program": "VASP 6.6.1 and BoltzTraP2 26.3.1", "known_error": "In our only tests with gaps over 1 eV in r²SCAN, on three oxides and TiCoSb, whose gaps reach 2.2 eV, it fell short of all 14 measured coefficients, typically by a third."}, "notes": ["The bands are VASP's, with its own PAW files, since our DFT code can't give spin–orbit coupling with the PAW files that we made to hold 4f in the core. So their gap without the coupling can differ from the ground state's.", "BoltzTraP2 interpolated the bands from 217 k-points that symmetry leaves distinct, and misses further points near the edges by about 1 meV.", "Each mass is that of one parabolic band with as many electrons and the same conductivity or Seebeck coefficient.", "The values without an axis are for grains of all orientations side by side.", "While one sign of carrier conducts, the coefficient depends on how the relaxation time changes with energy, and not on its length. The second set of values has scattering in proportion to the density of states, which in doped crystals missed measurements by more, nearly always falling short, and sometimes had the wrong sign.", "The highest power factor is sought among the dopings of 10¹⁷ to 10²¹ per cm³ that give the coefficient the carriers' own sign, and leave the Fermi level within 0.5 eV of the gap.", "Doping only moves the Fermi level in the static crystal's bands, which is crude at 10²¹ per cm³. Phonon drag and polarons are left out, and whether the crystal can be so doped or so heated isn't calculated.", "The remaining notes are on the crystal's structure and ground state.", "Pr is calculated as trivalent, with its 4f electrons held in the core, so their moment and levels are left out. Its PAW file is pslibrary's, regenerated with an added f projector that was set by agreement with VASP.", "The gap in r²SCAN is usually too narrow, but the 4f levels that are left out, above all Pr's and Tb's, can really lie inside a wide gap, and make the real one narrower still."], "values": {"net_doping_per_cm3": [1e+18, 1e+19, 1e+20, 1e+21], "seebeck_coefficient_microvolt_per_K": {"300 K": [-611, -413, -225, -79], "600 K": [-706, -508, -312, -130], "900 K": [-749, -551, -353, -160]}, "seebeck_coefficient_with_scattering_by_density_of_states_microvolt_per_K": {"300 K": [-544, -347, -160, -54], "600 K": [-646, -448, -255, -93], "900 K": [-699, -501, -305, -122]}, "seebeck_coefficient_by_axis_microvolt_per_K": {"a": {"300 K": [-596, -399, -210, -71], "600 K": [-690, -492, -297, -119], "900 K": [-734, -535, -338, -146]}, "b": {"300 K": [-586, -388, -199, -66], "600 K": [-682, -484, -289, -119], "900 K": [-733, -535, -338, -152]}, "c": {"300 K": [-696, -498, -298, -97], "600 K": [-752, -554, -354, -152], "900 K": [-781, -582, -384, -183]}}, "conductivity_over_relaxation_time_1e18_per_ohm_m_s": {"300 K": [0.024, 0.24, 2.3, 20], "600 K": [0.021, 0.21, 2.1, 19], "900 K": [0.018, 0.18, 1.8, 17]}, "conductivity_over_relaxation_time_by_axis_1e18_per_ohm_m_s": {"a": {"300 K": [0.049, 0.49, 4.7, 34], "600 K": [0.038, 0.38, 3.7, 31], "900 K": [0.031, 0.31, 3.1, 26]}, "b": {"300 K": [0.011, 0.11, 0.98, 6.3], "600 K": [0.0076, 0.076, 0.73, 5.8], "900 K": [0.0061, 0.06, 0.59, 5.0]}, "c": {"300 K": [0.011, 0.12, 1.3, 20], "600 K": [0.017, 0.17, 1.8, 20], "900 K": [0.018, 0.18, 1.8, 18]}}, "fermi_level_above_the_conduction_band_bottom_eV": {"300 K": [-0.12, -0.06, 0.01, 0.12], "600 K": [-0.3, -0.18, -0.06, 0.11], "900 K": [-0.5, -0.32, -0.14, 0.07]}, "conductivity_mass_in_electron_masses": {"300 K": [1.2, 1.2, 1.2, 1.4], "600 K": [1.3, 1.3, 1.4, 1.5], "900 K": [1.5, 1.5, 1.5, 1.7]}, "seebeck_mass_in_electron_masses": {"300 K": [2.5, 2.5, 2.6, 2.8], "600 K": [2.6, 2.6, 2.6, 2.5], "900 K": [2.4, 2.4, 2.4, 2.2]}, "highest_power_factor_over_relaxation_time_1e10_W_per_m_K2_s": {"300 K": 15, "600 K": 33, "900 K": 43}, "doping_at_that_power_factor_per_cm3": {"300 K": 4e+20, "600 K": 7e+20, "900 K": 8e+20}, "seebeck_coefficient_at_that_power_factor_microvolt_per_K": {"300 K": -131, "600 K": -162, "900 K": -179}, "gap_of_these_bands_eV": 3.72}, "structure": {"cell": {"a": 6.882, "b": 13.656, "c": 6.196}, "sites": [["Pr", "8j", 0.1769, 0.0933, 0], ["N", "4a", 0, 0, 0.25], ["Cl", "4b", 0.5, 0, 0.25], ["Cl", "8j", 0.1805, 0.7987, 0]], "relaxed_in": "r²SCAN", "starting_structure": "a calculated one from the Materials Project"}, "ground_state": {"method": "r²SCAN", "program": "our DFT code", "energy_above_hull_meV_per_atom": 0, "magnetic_order_without_4f_moments": "none"}, "notes_on_the_results": {"notes": ["The bands have a gap of 3.72 eV, against a gap of 3.74 eV without spin–orbit coupling. The 4f electrons of Pr are held in the core. That leaves out their moments, which would scatter the carriers, and their levels, which may lie in the gap and trap them.", "Within 0.3 eV of their bottom, the conduction bands have minima at Γ (one valley)."]}, "run_times": {"this_property": ["VASP, r²SCAN single point, 2 runs (12 atoms): 77 s (16 k-points, light settings) and 2.9 min (75 k-points) on 4 vCPUs (AMD EPYC).", "VASP, r²SCAN single point with band energies (12 atoms, 32 k-points, bands at 71 k-points): 6.1 min on 4 vCPUs (AMD EPYC).", "VASP, r²SCAN+SOC single point with band energies, 3 runs (12 atoms, 32 k-points): from 16 min (bands at 30 k-points) to 50 min (bands at 121 k-points) on 16 vCPUs, summing to 97 min.", "BoltzTraP2, band interpolation and Boltzmann transport (12 atoms, 12 bands, 217 irreducible k-points): 5 s on 4 vCPUs (Intel Xeon).", "BoltzTraP2, band interpolation and search for valleys (12 atoms, 12 bands, 217 irreducible k-points): 2 s on 4 vCPUs (Intel Xeon).", "Together these used 27 vCPU-hours."]}}